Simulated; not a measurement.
{"step": "Ni(dmap)* → Ni(CH3N(CH2)CH2CH(CH3)O)* + H*", "abbreviations": {"dmap": "1-dimethylamino-2-propoxide, C5H12NO"}, "face": "δ-Ni₂Si(100)", "about": "Part of a network of reactions for the thermal atomic layer deposition of Ni2Si on itself. The slab was cut from the crystal at rev-vdW-DF2's lattice (a = 5.016, b = 3.715, c = 7.040 Å), and is 6.9 Å thick, with its lowest 44% of atoms held and Ni outermost. In rev-vdW-DF2 it had the lowest surface energy, by only 1 to 3%, of 57 endings of 9 low-index faces that aren't polar, each in its smallest cell, at chemical potentials midway between those of the film's equilibria with its two neighbouring solids. In rev-vdW-DF2's tests of this slab with Cl, CO and an adatom, a finer k-mesh than the energies' moved an energy of adsorption by up to 0.007 eV (0.5%), a wider cell (where the site was the same) by 0.009 eV (0.7%), and more held layers by 0.07 eV (5.0%), where the percentages are of those energies' mean size. The film is taken to be this form of the crystal, though it may grow in another, or be amorphous.", "method": "Plane-wave PAW DFT in our DFT code. rev-vdW-DF2 made the structures and vibrations, from starts that learned potentials proposed, and r²SCAN+rVV10, optB88-vdW and RPBE are single points on those structures. optB88-vdW is close kin to rev-vdW-DF2, so their agreement shows little, and RPBE has no dispersion, so it binds large fragments too weakly. A star marks what is adsorbed. Each fragment is alone in its cell on a clean face, where a film that grows is crowded and rough. Energies are electronic, with no zero-point energy unless they say so. The slab is Ni48Si24, with its lowest 32 atoms held, in a cell of 1.05 nm² by 25 Å, with a dipole correction. Its k-mesh is 2×2 shifted for structures and 3×3 for energies, which are extrapolated from a Gaussian smearing of 0.2 eV. Each energy had a search for lower electronic states. rev-vdW-DF2's also tested for a magnet, and the other methods have spin only where it found one. Wavenumbers are with the slab held still, so by the reduced mass the stretch of a bond to one of its atoms is too low, by up to about half where that atom is much the lighter. Reactants and products are each at their lowest found, and apart, from runs that aren't among those timed here. Atoms count as bonded within 1.22 times the sum of their covalent radii plus 0.1 Å, and hollows of different stacking aren't told apart.", "search": "The learned potential PET-MAD began 18 scans and 40 guesses with the bonds half made, and refined the lowest, which it also tried at 24 other places. Another learned potential climbed from 32 copies of the lowest tops. DFT tried 4 of the lowest paths, and a lower one may exist. Moves between sites and conformers are taken to be faster than the step. One calculator jumped between all these structures, which is the likely cause of any warning on its trajectory's energy.", "known_errors": ["Against 15 barriers of small molecules on Ru, Rh, Ir and NiAl, derived from measurements (three are those of functionals that match molecular beams, one of them RPBE), the mean absolute error was 0.41 eV (46% of the mean size) in rev-vdW-DF2, 0.50 (55%) in r²SCAN+rVV10, 0.35 (39%) in optB88-vdW and 0.16 (18%) in RPBE. On average rev-vdW-DF2 put the 7 from the gas 0.56 eV (77%) too low, the 5 splittings on the surface 0.29 eV (31%) too low and the 3 recombinations 0.28 eV (22%) too high. In rev-vdW-DF2, 29 differences between them of over 0.2 eV (0.87 on average) were 58% off, and 86% had the right sign. So rev-vdW-DF2 missed our pass mark (0.2 eV and 25%, with differences under 50% off and 85% right in sign). RPBE met it. Trends between faces are barely tested. No measured case had a halogen, a precursor or a large ligand, or was on Mo or a silicide.", "In all 26 whole reactions that were checked against tabulated enthalpies (of metal halides, carbonyls and RuO₄), all four methods put the way from the gaseous precursor to the film too far uphill, by a mean 1.6 to 1.9 eV a molecule (47% to 57% of the mean size). Their spread doesn't show this error, and how it's shared among the steps is unknown.", "A random 162 steps were searched again on PET-MAD alone, about three times as hard and from another seed. In rev-vdW-DF2 its top was over 0.1 eV lower (about 14% of a typical barrier) in 24, and that much higher in 11. Only 10 of the lower ones were converged saddles that lead to the products, and those were at most 0.5 eV lower.", "As a test of the program alone, VASP made r²SCAN+rVV10 single points on the same structures for 1099 steps of smaller fragments without spin. Its barriers differed from our DFT code's by a mean 0.004 eV (0.6% of their mean size), and by at most 0.03."], "outcome": "The top is a saddle that was converged on DFT's forces, with a negative curvature along its mode. DFT relaxations from its two sides gave the structures before and after it. Those could stop at 0.05 eV/Å, so either may be a shelf and no true minimum.", "top_above_the_reactants_eV": {"rev-vdW-DF2": 1.14, "r²SCAN+rVV10": 1.07, "optB88-vdW": 1.33, "RPBE": 1.43, "range": "0.36 eV, 29% of their mean size (0.26 eV without RPBE)"}, "reaction_energy_eV": {"rev-vdW-DF2": 0.55, "r²SCAN+rVV10": 0.47, "optB88-vdW": 0.71, "RPBE": 0.79, "range": "0.32 eV, 51% of their mean size (0.24 eV without RPBE)", "signs": "agree"}, "rates": {"about": "By transition-state theory, at kT/h over the highest in free energy of the top and the two sides, with no tunnelling, diffusion or count of equivalent paths. Where two fragments meet, a constant is per site, and is to be multiplied by both coverages. The adsorbate's atoms vibrate harmonically on a rigid slab, with imaginary modes and those under 50 cm⁻¹ raised to that, which understates the entropy of what is loosely bound.", "°C": [200, 300, 400], "forward": {"rev-vdW-DF2_zero_point_change_to_the_top_eV": -0.18, "rev-vdW-DF2_prefactor_over_the_top_at_300_°C_per_s": "1.2e+13", "log10_rate_constant_per_s": {"rev-vdW-DF2": [2.8, 4.7, 6.0], "r²SCAN+rVV10": [3.6, 5.3, 6.5], "optB88-vdW": [0.8, 3.0, 4.6], "RPBE": [-0.3, 2.1, 3.8], "range": [3.9, 3.2, 2.7], "range_without_RPBE": [2.8, 2.3, 1.9]}}, "backward": {"rev-vdW-DF2_zero_point_change_to_the_top_eV": -0.02, "rev-vdW-DF2_prefactor_over_the_top_at_300_°C_per_s": "9.8e+12", "log10_rate_constant_per_s": {"rev-vdW-DF2": [6.9, 8.0, 8.8], "r²SCAN+rVV10": [6.9, 8.0, 8.8], "optB88-vdW": [6.6, 7.8, 8.6], "RPBE": [6.4, 7.6, 8.4], "range": [0.5, 0.4, 0.4], "range_without_RPBE": [0.3, 0.2, 0.2]}}}, "in_rev-vdW-DF2": {"apart": {"Ni(dmap)*": "Ni to 3 Ni and 3 Si; O to 1 Ni and 1 Si", "Ni(CH3N(CH2)CH2CH(CH3)O)*": "Ni to 3 Ni and 3 Si; O to 1 Ni and 1 Si", "H*": "H to 2 Ni"}, "along_the_path": {"before": {"eV_against_the_top_on_the_structures_mesh": -1.05, "parting_C17–H18_Å": 1.1, "bonded": "Ni to 4 Ni and 3 Si; O to 1 Ni and 1 Si"}, "top": {"eV_against_the_top_on_the_structures_mesh": 0.0, "parting_C17–H18_Å": 1.51, "bonded": "Ni to 3 Ni and 3 Si; O to 1 Ni and 1 Si; H to 1 Ni"}, "after": {"eV_against_the_top_on_the_structures_mesh": -0.24, "parting_C17–H18_Å": 2.23, "bonded": "Ni to 2 Ni and 1 Si; O to 1 Ni and 1 Si; H to 1 Ni"}}, "at_the_top": {"bonds_to_the_slab_Å": {"Ni1–Ni(s)": [2.41, 2.49, 2.53], "Ni1–Si(s)": [2.49, 2.52, 2.61], "O8–Si(s)": [1.76], "O8–Ni(s)": [1.99], "H18–Ni(s)": [1.81]}, "own_bonds_Å": {"C2–C6": 1.52, "C6–O8": 1.43, "C6–C9": 1.53, "Ni1–N12": 2.0, "C9–N12": 1.47, "N12–C13": 1.48, "Ni1–C17": 2.0, "N12–C17": 1.44, "Ni1–H18": 1.61}, "bader_charge_e": -0.53, "bader_charges_e": {"Ni1": 0.17, "C2": 0.02, "C6": 0.51, "O8": -1.32, "C9": 0.32, "N12": -0.99, "C13": 0.3, "C17": 0.21}, "work_function_eV": {"clean": 4.95, "with_it": 3.28}, "d_band_centre_of_the_bonded_atoms_when_clean_eV": -1.58, "largest_move_of_a_slab_atom_Å": 0.17, "wavenumbers_cm-1": "786i 45 62 78 100 127 157 175 184 211 228 241 266 309 350 406 418 445 463 504 542 578 817 855 883 903 929 1015 1037 1058 1082 1106 1111 1115 1180 1251 1274 1295 1310 1346 1358 1397 1407 1422 1429 1435 1438 1440 1527 2892 2900 2910 2927 2981 2987 2995 3008 3010 3044 3069", "structure_Å": "Ni1 0.00 0.00 0.57; C2 -0.62 4.16 3.10; H3 -1.02 4.10 4.12; H4 0.45 4.40 3.14; H5 -1.13 4.98 2.56; C6 -0.85 2.86 2.36; H7 -1.93 2.65 2.28; O8 -0.35 2.99 1.03; C9 -0.13 1.69 3.03; H10 0.96 1.83 2.88; H11 -0.35 1.68 4.12; N12 -0.51 0.38 2.46; C13 -1.84 -0.07 2.92; H14 -2.09 -1.02 2.44; H15 -1.84 -0.19 4.02; H16 -2.61 0.66 2.62; C17 0.48 -0.65 2.40; H18 0.66 -1.37 1.09; H19 0.16 -1.59 2.88; H20 1.48 -0.33 2.70; Ni(s) 0.01 0.05 -1.92; Si(s) -1.62 -1.67 -0.63; Si(s) 2.19 -0.28 -0.65; Si(s) -0.59 2.17 -0.50; Ni(s) 0.64 -2.00 -0.61; Ni(s) -2.12 0.53 -0.71; Ni(s) 1.11 3.95 0.06"}}, "run_times": ["a search for a fragment's poses with the learned potential PET-MAD (92 atoms): 797 s on 16 vCPUs (AMD EPYC).", "a search for a step's saddles with the learned potential PET-MAD (92 atoms): 1,313 s on 16 vCPUs (AMD EPYC).", "rev-vdW-DF2 search for a saddle and its ends in our DFT code, with the learned potential PET-MAD choosing the steps, 2 runs (92 atoms): 739 to 1,360 s each on 16 vCPUs (AMD EPYC, Intel Xeon).", "rev-vdW-DF2 relaxation of a slab in our DFT code (72 atoms): 23 s on 16 vCPUs (AMD EPYC).", "rev-vdW-DF2 single point on a slab in our DFT code, with a search for lower electronic states, 3 runs (72 to 92 atoms): 17 to 899 s each on 16 vCPUs (AMD EPYC, Intel Xeon).", "r²SCAN+rVV10 single point on a slab in our DFT code, with a search for lower electronic states, 2 runs (72 to 92 atoms): 100 to 429 s each on 16 vCPUs (AMD EPYC, Intel Xeon).", "optB88-vdW single point on a slab in our DFT code, with a search for lower electronic states, 2 runs (72 to 92 atoms): 37 to 48 s each on 16 vCPUs (AMD EPYC).", "RPBE single point on a slab in our DFT code, with a search for lower electronic states, 2 runs (72 to 92 atoms): 30 to 139 s each on 16 vCPUs (AMD EPYC, Intel Xeon).", "searches for saddles and their ends with a learned potential, and not DFT (92 atoms): 23 s on one shared H100.", "rev-vdW-DF2 force constants of an adsorbate by finite differences in our DFT code, 4 runs (92 atoms): 393 to 543 s each on 16 vCPUs (AMD EPYC)."]}